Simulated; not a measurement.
{"formula": "CdS2", "space_group": "Pa-3", "property": "lattice thermal conductivity", "of": {"temperature_K": 600}, "method": {"name": "the phonons' Boltzmann equation with three-phonon, four-phonon and isotope scattering, and wave-like tunnelling between branches, on forces from r²SCAN", "program": "The DFT code, phono3py 4.13 and FourPhonon 1.3, with our own scripts for the force constants", "known_error": "In our tests near 300 K, some in PBEsol, crystals that were too anharmonic for this method or had imaginary modes came out at 0.3 to 4 times the measured value."}, "notes": ["Wavevectors q are in the reciprocal axes of the conventional cell.", "The remaining notes are on the crystal's structure and ground state.", "The gap in r²SCAN is typically 20 to 30% too narrow, by our tests."], "caution": "Some of these results are doubtful; see the notes after them.", "structure": {"cell": {"a": 6.346}, "sites": [["Cd", "4a", 0, 0, 0], ["S", "8c", 0.4054, 0.4054, 0.4054]], "relaxed_in": "r²SCAN", "starting_structure": "a calculated one from the Materials Project"}, "values": {"conductivity_W_per_m_K": null}, "ground_state": {"method": "r²SCAN", "program": "dft", "energy_above_hull_meV_per_atom": 51, "magnetic_order": "none"}, "notes_on_the_results": {"notes": ["The conductivity isn't settled, since at 600 K the calculated widths of its phonons are on average 11.2% of their frequencies, and we trust this perturbation theory only up to 8%. The fitted force constants give no imaginary phonon.", "The solution itself came to 1.41 W/(m K), as a mean over directions. That and the figures below may be far off, and count as no values. In our tests, crystals that were too anharmonic mostly came out at 0.4 to 0.9 times their measured conductivities, but CuI at 4 times. The force constants were fitted to the forces in 62 randomly displaced supercells, with Born charges found by perturbation theory with r²SCAN.", "The heat capacity is 1.90 MJ/(m³ K). In displacements as large as classical thermal motion's, the cubic forces are 29% of the harmonic ones. The strongest bonds set that figure, which says little of a loosely held atom. Over all the modes, most of which carry little heat, the phonons' widths are on average 11.2% of their frequencies. Four-phonon collisions make 20% of the scattering of those that carry the heat.", "Half of the heat is carried by phonons below 38 cm⁻¹, and nine tenths below 111, in a spectrum that reaches 497 and whose widest gap runs from 250 to 493. Half is carried by free paths of over 19 nm, in modes that hold 0.38% of the heat capacity. Half is carried by phonons that are faster than 2.3 km/s, and half by those that live longer than 8.8 ps. These medians follow whichever modes still carry the heat, so more scattering can raise them.", "By frequency, in steps of 20 cm⁻¹ from zero, the shares of the heat are 28, 30, 12, 8, 7, 6, 1, 1 and 2%, with 4% above 180. By branch, counted from the lowest at each wavevector, the first 6 carry 24, 28, 16, 1, 3 and 3%, and the other 30 together 26%.", "These are the 8 modes with the largest shares of the heat on this mesh of 729 wavevectors, each with its number of equivalent wavevectors, its frequency, speed and lifetime, and their joint share: branch 1 at q = (1/9, 0, 0), ×6, 14 cm⁻¹, 2.3 km/s, 80 ps, 9.3%; branch 2 at q = (1/9, 0, 0), ×6, 14 cm⁻¹, 2.4 km/s, 75 ps, 8.8%; branch 2 at q = (1/9, 1/9, 0), ×12, 20 cm⁻¹, 2.3 km/s, 46 ps, 8.5%; branch 3 at q = (1/9, 1/9, 0), ×12, 38 cm⁻¹, 4.4 km/s, 11 ps, 7.4%; branch 3 at q = (1/9, 0, 0), ×6, 27 cm⁻¹, 4.6 km/s, 11 ps, 4.8%; branch 3 at q = (1/9, 1/9, 1/9), ×8, 47 cm⁻¹, 4.2 km/s, 8.1 ps, 3.1%; branch 2 at q = (2/9, 0, 1/9), ×12, 30 cm⁻¹, 2.0 km/s, 18 ps, 2.0%; branch 6 at q = (2/9, 1/9, 1/9), ×24, 64 cm⁻¹, 3.3 km/s, 3.2 ps, 1.9%. The modes nearest Γ also stand for the longer waves that the mesh misses, so their shares, and those of the lowest frequencies, depend on the mesh. The four-phonon rates are sampled at random, so the lifetime and share of a mode that is scattered mostly that way can be far off.", "It would be 21% higher without four-phonon scattering, the same with one isotope of each element, and 2% higher by relaxation times. Tunnelling between modes gives 18% of it, or 0.25 W/(m K), which is left out of the shares of the heat above. Our own correction for the longest sound waves, which phono3py's mesh samples poorly, gives 14% of the conductivity. In grains of 100 nm, whose walls scatter every phonon, it is 1.08 W/(m K), or 77% as much. That includes 0.25 W/(m K) of tunnelling, which was calculated again with the walls' scattering added to the modes' widths. Of the heat in those grains, tunnelling aside, half is carried below 47 cm⁻¹ and nine tenths below 139, and the lowest three branches carry 56%. Tunnelling isn't calculated again for the mean values without four-phonon scattering and with one isotope of each element, but is held at 0.25 W/(m K).", "By the fitted force constants, the lowest optical mode at Γ is 54 cm⁻¹, with 89% of its kinetic energy on Cd and 11% on S; and the lowest mode of the waves that double the cell, at X, is 47 cm⁻¹, moving the atoms mostly across the wavevector, with 81% of its kinetic energy on Cd and 19% on S. A mode can be low because its atoms are heavy, so these shares needn't show which atom is held most loosely.", "At 600 K its phonons are strongly damped. Heat then also shifts their frequencies, which is left out, and can change the value by a third or more.", "A separate calculation of its harmonic spectrum, by frozen waves, found no imaginary mode at its own wavevectors."]}, "run_times": {"this_property": ["Drawing of randomly displaced supercells: 1 s on 4 vCPUs (AMD EPYC).", "r²SCAN single point, 46 runs: from 7 s (60 atoms, 4 k-points) to 29 s (60 atoms, 18 k-points) on 16 vCPUs (AMD EPYC), summing to 9.9 min.", "r²SCAN single point, 20 runs: from 16 s (36 atoms, 2×2×2 k-mesh) to 24 s (36 atoms, 9 k-points) on 4 vCPUs (AMD EPYC), summing to 6.9 min.", "r²SCAN DFPT permittivity and Born charges with their ground state (12 atoms, 54 k-points, further k-points of its own for the field's response): 13 s on 16 vCPUs (AMD EPYC).", "phono3py and FourPhonon, phonon Boltzmann transport with three-phonon scattering and randomly sampled four-phonon processes, after a fit of force constants to given forces (12 atoms, 729 three-phonon q-points): 86 s on 16 vCPUs (AMD EPYC).", "Together these used 3.5 vCPU-hours."]}}